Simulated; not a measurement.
{"material": "amorphous SiO₂/largely crystalline HfO₂ with an oxide layer of 75% Y and 25% Sr", "family": "dipole layers between amorphous silica and largely crystalline hafnia", "design": {"dopant": "Sr", "codopant": "Y", "share": 75}, "added_cations_1e14_per_cm2": {"Sr": 1.81, "Y": 5.44}, "method": "Learned potentials made this structure. NEP89 quenched the two films, and PET-MAD relaxed them, and then, with every mass set to 25 u, melted the middle of the stack at 5000 K, held it at 3200 K for 4.5 ps, cooled it to 1400 K in 9 ps and then to 100 K, and relaxed it. r²SCAN at 500 eV (PAW, Γ point, dipole correction) then relaxed it for up to 12 steps, towards 0.12 eV/Å. Atoms tagged 0 stayed where the potentials put them, and those tagged 2 moved as one body. The undoped stacks' and crystalline oxides' values were calculated beforehand in the DFT code, with the same PAW files. A threshold shift is the vacuum step of a blank, which is the same stack with a layer of HfO₂, less this stack's.", "check_against_measurements": "This method missed its check: for six elements, differences between mean shifts were 0.32 V off, where 0.25 was allowed and predicting no change gives 0.44. That supports a large change's direction, and not its size. The other quantities are unchecked. Measured with Sr alone, in other stacks: the most negative of five caps of unknown dose (Kirsch et al., Applied Physics Letters, 2008), whose shifts were 0.25 to 0.6 V in size (Sivasubramani et al., VLSI Symposium 2007). Measured with Y alone, in other stacks: −0.14 V for 0.1 nm of its oxide, and −0.22 V for 0.7 nm (Zheng et al., IEEE Transactions on Electron Devices, 2022).", "limits": "There is no silicon channel, gate metal or fixed charge, and the layer was put at the interface by hand. The potentials have no explicit long-range electrostatics. PET-MAD's energies favour large dipoles more than r²SCAN's do, so it probably exaggerates differences between layers. The slab's free faces can set its gap. The melt's height is fixed by an assumed volume for each oxide, which the added thickness mostly repeats.", "note": "This is one small glass. Its step scatters from glass to glass by 0.6 to 1.2 V, depending on the layer, so only the mean of many is a prediction. A state's shares are as the DFT code divides it among the atoms, and another division would give other shares.", "zero_of_the_shifts": "The blank only adds HfO₂ to HfO₂, which should shift nothing, yet its vacuum step lies 0.26 ± 0.05 V from that of the stack with no layer, for an unknown cause. So the zero of these shifts is unsure by about that much, and those from the blank were mostly more negative than the measured ones.", "threshold_shift_of_all_cells_V": {"mean": -0.587, "standard_error": 0.08, "cells": 128, "mean_from_the_stack_with_no_layer": -0.322}, "r2SCAN": {"vacuum_step_hafnia_less_silica_eV": -1.348, "slab_gap_eV": 3.816, "highest_filled_state_shares": {"O": 0.94, "Si": 0.0, "Hf": 0.01, "Y": 0.05, "Sr": 0.01}, "lowest_empty_state_shares": {"O": 0.44, "Si": 0.0, "Hf": 0.48, "Y": 0.06, "Sr": 0.02}, "threshold_shift_V": -0.172, "largest_force_left_eV_per_angstrom": 0.088, "dopants": {"Sr": {"effective_coordination_number": 4.98, "oxygen_bond_angstrom": 2.537, "share_of_its_oxygens_on_Si": 0.2, "share_of_its_oxygens_on_Hf": 0.6}, "Y": {"effective_coordination_number": 5.2, "oxygen_bond_angstrom": 2.269, "share_of_its_oxygens_on_Si": 0.33, "share_of_its_oxygens_on_Hf": 0.54}}, "Si_O_Si_bridges": 45, "oxygens_on_one_Si": 6, "O_O_bonds": 0}, "structure_from_the_learned_potentials": {"cell_angstrom": [10.5, 10.5, 29.0], "elements": "O Si O Si O O O Si O O Si Si O O Si Si O Si O Si O O O O O O Si O O Si Si O Si O O O O O O O O O Si O Si Si Si Si O O O O O O O O Si Si O O O O Si Si O O Si O O O O Si O O Hf O Hf O O O O O O O Hf Hf O Hf O O O O O O O O O O O Hf O Hf O O O Hf Hf O Hf O Hf O O O O Hf O O O O O Hf Hf Hf O Hf O Hf O O O O O Hf Hf O Hf Hf Hf O Hf O Hf O O Y O O Y O Sr O O O Y Y O Y Sr O Y O O", "tags": "1001101011100111000101100011100111001000000110010111100010001011001111101211211111111112221221112222222121112221222121212221111122212112222111221111111111111111111", "positions_angstrom": [[5.894, 1.409, 12.27], [8.084, 5.656, 6.656], [2.458, 1.23, 7.853], [1.441, 2.114, 11.079], [4.311, 6.236, 10.006], [4.621, 7.228, 5.562], [2.198, 3.032, 9.95], [8.967, 0.831, 7.241], [3.871, 7.557, 12.188], [5.846, 8.166, 10.402], [3.399, 3.842, 12.558], [7.81, 8.662, 6.858], [7.625, 8.585, 8.491], [8.378, 6.469, 10.827], [2.408, 6.762, 12.202], [6.636, 9.25, 9.594], [8.011, 5.58, 8.285], [2.859, 3.557, 5.824], [8.404, 7.239, 6.33], [7.832, 6.758, 12.333], [5.014, 1.647, 7.299], [8.498, 8.237, 12.603], [10.34, 2.255, 11.307], [6.356, 9.006, 6.226], [0.539, 3.223, 8.021], [4.599, 8.04, 8.025], [6.08, 2.686, 11.289], [9.526, 4.345, 10.211], [6.216, 6.444, 12.22], [5.016, 5.669, 5.976], [3.93, 6.607, 8.451], [7.245, 10.192, 10.753], [1.22, 7.392, 9.31], [2.659, 5.174, 12.0], [9.648, 1.973, 6.292], [4.716, 5.544, 7.554], [1.476, 0.629, 10.414], [10.43, 6.488, 9.009], [6.643, 5.344, 5.892], [5.637, 10.237, 8.815], [2.336, 6.854, 8.209], [2.965, 3.714, 7.435], [6.07, 1.26, 8.446], [7.614, 3.197, 11.502], [5.079, 7.047, 11.206], [10.417, 3.417, 6.502], [4.815, 8.59, 6.496], [9.326, 9.663, 12.489], [9.85, 0.458, 8.535], [9.852, 9.791, 10.974], [8.228, 0.28, 12.955], [2.391, 2.517, 12.36], [1.581, 7.229, 10.893], [3.967, 4.629, 5.229], [7.546, 1.38, 7.799], [0.984, 8.976, 9.101], [6.74, 0.022, 12.295], [3.644, 0.997, 6.711], [3.87, 9.921, 6.28], [9.304, 4.615, 6.272], [4.842, 3.652, 11.771], [1.226, 3.705, 5.52], [9.073, 5.737, 9.547], [9.249, 3.468, 11.564], [8.76, 9.914, 6.453], [3.258, 1.998, 5.464], [0.255, 10.271, 9.727], [5.82, 9.456, 13.013], [5.906, 2.259, 9.723], [9.668, 3.991, 13.004], [10.448, 9.52, 13.619], [2.073, 2.758, 8.387], [10.138, 2.202, 18.102], [3.225, 8.929, 21.95], [8.66, 3.604, 18.371], [8.211, 5.153, 19.594], [1.473, 7.815, 22.235], [5.129, 10.357, 19.474], [1.482, 7.288, 20.106], [1.461, 10.112, 20.008], [10.216, 7.528, 18.182], [8.526, 2.319, 20.145], [8.451, 1.97, 15.546], [4.922, 7.498, 20.116], [3.259, 0.734, 19.611], [3.34, 6.258, 19.549], [4.458, 7.695, 15.672], [10.224, 10.402, 23.338], [8.472, 3.999, 23.764], [4.971, 3.999, 23.771], [3.103, 4.255, 16.924], [8.475, 1.193, 23.713], [1.475, 9.253, 23.762], [6.832, 7.699, 17.95], [8.3, 4.605, 16.705], [2.916, 4.377, 19.35], [10.222, 8.929, 21.949], [8.472, 9.251, 23.764], [4.972, 6.442, 23.714], [3.224, 5.149, 23.34], [10.22, 1.152, 21.753], [3.225, 10.398, 23.341], [1.47, 6.443, 23.707], [5.313, 5.333, 18.709], [1.469, 1.195, 23.71], [10.263, 0.872, 19.634], [10.024, 6.277, 19.685], [3.176, 1.945, 17.971], [6.723, 10.4, 23.34], [3.226, 3.679, 21.949], [8.471, 2.564, 22.238], [8.523, 10.269, 19.691], [6.719, 3.68, 21.95], [3.225, 1.152, 21.758], [4.974, 9.25, 23.767], [1.521, 3.316, 18.095], [6.718, 6.403, 21.758], [3.047, 9.801, 18.044], [6.72, 8.931, 21.948], [1.472, 2.197, 19.982], [10.223, 6.401, 21.754], [8.472, 7.814, 22.238], [6.722, 5.148, 23.342], [1.446, 8.713, 18.524], [6.838, 2.49, 18.195], [8.61, 8.879, 17.964], [8.45, 7.638, 20.076], [6.722, 1.462, 16.284], [1.476, 4.001, 23.764], [3.224, 6.402, 21.756], [4.976, 1.193, 23.716], [5.27, 2.881, 16.323], [8.474, 6.44, 23.708], [4.665, 3.469, 18.23], [6.682, 6.554, 19.616], [10.224, 3.677, 21.949], [4.973, 7.812, 22.239], [1.475, 2.563, 22.236], [10.224, 5.149, 23.337], [2.701, 7.103, 17.849], [6.837, 0.951, 19.613], [10.452, 10.032, 17.881], [4.972, 2.562, 22.241], [6.722, 1.154, 21.756], [2.57, 0.31, 14.842], [5.06, 9.167, 17.428], [8.289, 6.132, 13.772], [0.516, 5.805, 15.521], [10.041, 7.463, 14.476], [1.077, 2.826, 16.047], [0.081, 0.541, 15.545], [3.528, 4.069, 14.154], [5.288, 0.107, 15.718], [7.114, 10.446, 17.637], [9.771, 3.966, 15.134], [4.035, 9.326, 14.217], [4.91, 2.37, 20.023], [2.684, 5.984, 15.658], [6.833, 6.412, 15.772], [0.09, 4.662, 18.674], [3.231, 2.252, 15.487], [1.845, 7.181, 13.652], [8.792, 8.419, 16.034]]}, "structure_after_r2SCAN": {"cell_angstrom": [10.5, 10.5, 29.0], "elements": "O Si O Si O O O Si O O Si Si O O Si Si O Si O Si O O O O O O Si O O Si Si O Si O O O O O O O O O Si O Si Si Si Si O O O O O O O O Si Si O O O O Si Si O O Si O O O O Si O O Hf O Hf O O O O O O O Hf Hf O Hf O O O O O O O O O O O Hf O Hf O O O Hf Hf O Hf O Hf O O O O Hf O O O O O Hf Hf Hf O Hf O Hf O O O O O Hf Hf O Hf Hf Hf O Hf O Hf O O Y O O Y O Sr O O O Y Y O Y Sr O Y O O", "tags": "1001101011100111000101100011100111001000000110010111100010001011001111101211211111111112221221112222222121112221222121212221111122212112222111221111111111111111111", "positions_angstrom": [[6.006, 1.414, 12.309], [8.084, 5.656, 6.656], [2.458, 1.23, 7.853], [1.465, 2.043, 11.071], [4.298, 6.195, 9.978], [4.621, 7.228, 5.562], [2.198, 2.99, 9.956], [8.967, 0.831, 7.241], [3.841, 7.495, 12.115], [5.878, 8.105, 10.369], [3.462, 3.78, 12.456], [7.81, 8.662, 6.858], [7.625, 8.585, 8.491], [8.335, 6.278, 10.787], [2.402, 6.657, 12.137], [6.629, 9.24, 9.58], [8.011, 5.58, 8.285], [2.859, 3.557, 5.824], [8.404, 7.239, 6.33], [7.752, 6.596, 12.256], [5.014, 1.647, 7.299], [8.396, 8.072, 12.475], [10.364, 2.188, 11.295], [6.356, 9.006, 6.226], [0.539, 3.223, 8.021], [4.599, 8.04, 8.025], [6.16, 2.659, 11.279], [9.591, 4.25, 10.072], [6.138, 6.323, 12.154], [5.016, 5.669, 5.976], [3.93, 6.607, 8.451], [7.247, 10.197, 10.715], [1.217, 7.394, 9.294], [2.676, 5.079, 11.896], [9.648, 1.973, 6.292], [4.716, 5.544, 7.554], [1.478, 0.563, 10.422], [10.43, 6.488, 9.009], [6.643, 5.344, 5.892], [5.637, 10.237, 8.815], [2.336, 6.854, 8.209], [2.965, 3.714, 7.435], [6.07, 1.26, 8.446], [7.686, 3.196, 11.477], [5.068, 7.012, 11.152], [10.417, 3.417, 6.502], [4.815, 8.59, 6.496], [9.279, 9.454, 12.445], [9.85, 0.458, 8.535], [9.81, 9.73, 10.947], [8.203, 0.069, 12.98], [2.458, 2.428, 12.334], [1.556, 7.183, 10.874], [3.967, 4.629, 5.229], [7.546, 1.38, 7.799], [0.984, 8.976, 9.101], [6.73, -0.045, 12.255], [3.644, 0.997, 6.711], [3.87, 9.921, 6.28], [9.304, 4.615, 6.272], [4.902, 3.618, 11.696], [1.226, 3.705, 5.52], [9.103, 5.673, 9.502], [9.321, 3.457, 11.468], [8.76, 9.914, 6.453], [3.258, 1.998, 5.464], [0.228, 10.247, 9.729], [5.716, 9.402, 12.836], [5.943, 2.238, 9.728], [9.814, 4.068, 12.844], [10.423, 9.195, 13.519], [2.073, 2.758, 8.387], [10.185, 1.627, 17.8], [3.226, 8.295, 21.656], [8.667, 3.021, 18.044], [8.212, 4.555, 19.29], [1.474, 7.18, 21.942], [5.124, 9.789, 19.208], [1.479, 6.68, 19.827], [1.47, 9.529, 19.771], [10.213, 6.978, 17.919], [8.54, 1.734, 19.833], [8.471, 1.595, 15.455], [4.935, 6.905, 19.832], [3.255, 0.173, 19.311], [3.352, 5.678, 19.285], [4.454, 7.243, 15.456], [10.225, 9.768, 23.045], [8.473, 3.365, 23.471], [4.972, 3.364, 23.478], [3.117, 3.767, 16.692], [8.476, 0.559, 23.42], [1.476, 8.619, 23.469], [6.843, 7.138, 17.677], [8.319, 4.176, 16.477], [2.937, 3.797, 19.11], [10.224, 8.295, 21.656], [8.473, 8.617, 23.471], [4.974, 5.808, 23.421], [3.226, 4.515, 23.047], [10.221, 0.518, 21.46], [3.226, 9.764, 23.048], [1.471, 5.809, 23.414], [5.313, 4.773, 18.401], [1.47, 0.56, 23.417], [10.264, 0.303, 19.352], [10.017, 5.691, 19.388], [3.176, 1.407, 17.67], [6.724, 9.766, 23.047], [3.227, 3.045, 21.656], [8.472, 1.929, 21.945], [8.521, 9.692, 19.446], [6.72, 3.046, 21.657], [3.226, 0.518, 21.465], [4.975, 8.616, 23.474], [1.552, 2.787, 17.846], [6.719, 5.769, 21.465], [3.028, 9.254, 17.768], [6.722, 8.297, 21.655], [1.482, 1.615, 19.708], [10.224, 5.767, 21.461], [8.473, 7.18, 21.945], [6.723, 4.514, 23.049], [1.444, 8.157, 18.294], [6.804, 1.97, 17.926], [8.601, 8.336, 17.742], [8.445, 7.038, 19.796], [6.718, 0.963, 16.037], [1.477, 3.367, 23.471], [3.225, 5.768, 21.463], [4.978, 0.559, 23.423], [5.277, 2.391, 16.021], [8.476, 5.806, 23.415], [4.673, 2.91, 17.95], [6.693, 5.96, 19.323], [10.225, 3.043, 21.656], [4.974, 7.178, 21.946], [1.476, 1.929, 21.943], [10.225, 4.515, 23.044], [2.724, 6.573, 17.614], [6.83, 0.39, 19.327], [10.463, 9.48, 17.662], [4.973, 1.928, 21.948], [6.723, 0.52, 21.463], [2.55, -0.002, 14.594], [5.079, 8.62, 17.195], [8.187, 5.912, 13.649], [0.523, 5.446, 15.332], [10.022, 7.1, 14.308], [1.09, 2.451, 15.765], [0.096, 0.164, 15.456], [3.624, 3.97, 14.042], [5.269, -0.398, 15.552], [7.129, 9.934, 17.395], [9.848, 3.636, 14.954], [3.979, 8.991, 14.073], [4.916, 1.777, 19.738], [2.702, 5.606, 15.492], [6.673, 5.807, 15.534], [0.088, 4.092, 18.376], [3.212, 1.947, 15.141], [1.87, 7.003, 13.606], [8.792, 8.036, 15.81]]}, "run_times": ["melt and quench of 2 cells with the learned potential PET-MAD, 64 runs (163 atoms): 2,223 to 6,086 s each on 4 vCPUs (AMD EPYC, Intel Xeon).", "r²SCAN relaxation, 128 runs (163 atoms): 107 to 1,267 s each on 16 vCPUs (AMD EPYC, Intel Xeon).", "HSE06 single point, 4 runs (163 atoms): 440 to 743 s each on 16 vCPUs (AMD EPYC)."]}